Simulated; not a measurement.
{"formula": "Cs2NaErCl6", "space_group": "Fm-3m", "property": "point defect", "of": {"defect": "Na on Cs's site"}, "method": {"name": "r²SCAN+rVV10 supercell at one k-point, searched from several starting structures in PBEsol, corrected for its size, and set against HSE06's band edges", "program": "VASP 6.6.1, with our DFT code for the band edges and the permittivity, and pydefect 0.10.1 for the correction"}, "notes": ["Charges from +2 to −2 were calculated, in a supercell of 50 atoms whose images lie 10.6 Å apart. There, at one mean-value k-point, away from Γ, VASP relaxed 21 defect structures with PBEsol, and then, with r²SCAN+rVV10, the best at each charge that the defect held. A relaxation stops, often at its first step in the second functional, once it is predicted to gain under 4 meV more in the first or 8 meV in the second, and that gain is counted. One that runs out of steps may have up to 50 meV left. The size correction (after Kumagai and Oba) uses a static permittivity of 7.1.", "Cl₂ is taken as no richer than at 1000 K and 1 bar, and all else is at 0 K.", "The remaining notes are on the crystal's structure and ground state.", "Er is calculated as trivalent, with its 4f electrons held in the core, so their moment and levels are left out. Its PAW file is pslibrary's, regenerated with an added f projector that was set by agreement with VASP.", "The gap in r²SCAN+rVV10 is usually too narrow, but the 4f levels that are left out, above all Pr's and Tb's, can really lie inside a wide gap, and make the real one narrower still."], "caution": "Some of these results are doubtful; see the notes after them.", "values": {"host_band_gap_eV": 6.71, "stable_charges": [0, -1], "transition_levels": [{"charges": "0/-1", "above_valence_band_eV": 6.57, "below_conduction_band_eV": 0.14}], "formation_energy_with_fermi_level_at_valence_band_top_eV": {"0": 0.62, "-1": 7.19, "-2": 14.1}, "formation_energy_with_fermi_level_in_mid_gap_eV": 0.62, "growth_for_these_energies": {"favours_the_defect": "most", "chemical_potentials_from_elements_at_0_K_eV": {"Na": -3.09, "Cs": -3.96}, "in_equilibrium_with": ["solid NaCl from the Materials Project", "solid CsEr₂Cl₇ from the Materials Project"]}, "opposite_growth": {"chemical_potentials_from_elements_at_0_K_eV": {"Na": -0.56, "Cs": -0.79}, "in_equilibrium_with": ["solid Cs₃ErCl₆ from the Materials Project"], "adds_to_formation_energy_eV": 0.64}, "unpaired_electrons": {"0": 0, "-1": 1}}, "structure": {"cell": {"a": 10.59}, "sites": [["Cs", "8c", 0.25, 0.25, 0.25], ["Na", "4a", 0, 0, 0], ["Er", "4b", 0.5, 0.5, 0.5], ["Cl", "24e", 0.2555, 0, 0]], "relaxed_in": "r²SCAN+rVV10", "starting_structure": "a calculated one from the Materials Project"}, "ground_state": {"method": "r²SCAN+rVV10", "program": "our DFT code", "energy_above_hull_meV_per_atom": 0, "magnetic_order_without_4f_moments": "none"}, "notes_on_the_results": {"notes": ["Aligned by the mean electrostatic potential, HSE06's valence-band top lies 0.56 eV below r²SCAN+rVV10's, and its conduction-band bottom 0.31 eV above r²SCAN+rVV10's, whose gap is 5.85 eV with the supercell's settings. The 4f electrons of Er are held in the core, so any band edge, level or trapping that they would bring is left out. Unless it is said below, a deep level stays put while those edges move, so its depth changes by that edge's shift.", "At a charge of 0, it has 4 Cl at 2.80 Å, where Cs had 12 Cl at 3.74 Å (of which 8 Cl are now 4.02 to 4.94 Å away), and lies 1.4 Å off the site. At a charge of −1, with one unpaired electron and 73% of the atoms' spin on one Er and one Na, it has 11 Cl at 3.43 to 4.13 Å and 1 Er at 4.04 Å, where Cs had 12 Cl at 3.74 Å (of which 1 Cl is now 4.22 Å away), and lies 0.4 Å off the site. At a charge of +1 the defect has the localised hole. It is shared by two Cl, which close from 3.66 to 2.67 Å and hold 50% and 46% of its orbital.", "At a charge of +2 it or the atoms near it can rearrange, but the best such structure that was found misses being stable by 0.42 eV where it comes nearest: it has 8 Cl at 2.83 to 3.84 Å, where Cs had 12 Cl at 3.74 Å (of which 4 Cl are now 4.11 to 4.75 Å away), and lies 1.1 Å off the site, and one Cl atom has moved 2.4 Å towards the defect's site, and two Cl have formed a bond of 2.30 Å.", "The following capture's numbers are only for information, and aren't settled, since the energy of one of its two charges isn't. At a charge of +1 the defect can capture an electron from the conduction-band bottom, which frees 5.67 eV. The atoms then move, by 11.6 amu^½ Å in mass-weighted distance, and give 1.84 eV to phonons, so the emission peaks at 3.83 eV. Of that relaxation, 0.36 eV is the correction for the cell's size, mostly for the ions' polarisation beyond it. The motion and its forces are only those within the cell. By the forces that set off that motion, the phonons' mean energy is 27 meV, and so the Huang–Rhys factor is 69. That makes the band 0.52 eV wide at half its height in the cold, and 0.76 eV at 300 K. The two states' parabolas cross 2.0 eV up, which is the classical barrier to capture without light. Any error in HSE06's gap passes into these energies.", "A hole traps itself beside it by 1.05 eV, and in the perfect crystal by 0.93 eV, so the defect hardly binds it, and the energy and levels at a charge of +1 aren't counted.", "These numbers aren't settled, and are only for information. With the Fermi level at the valence-band top, the formation energy came out at −0.01 eV at a charge of +2 and −0.43 eV at +1. A localised carrier's energy is from an orbital of the distorted cell without it, and moves with its band edge from r²SCAN to HSE06. Counted from the valence-band top, the runs put the level (+1/0) at 1.05 eV.", "At a charge of −2, where it isn't stable, the last carriers may be the band's own, which only so small a cell holds near the defect. The level (0/−1) lies inside r²SCAN's own conduction band, and would leave the gap if it moved with that edge to HSE06's. By this method, the last electron at a charge of −1 is bound hardly more deeply, if at all, than one that traps itself in the perfect crystal, which gains 0.45 eV with its self-interaction avoided. So it may belong or pass to the host, and that charge may not be stable. An electron that might trap itself beside it wasn't sought. Only the nearest neighbours are listed, so longer bonds may be left out. HSE06 often makes so wide a gap too narrow, by a few tenths of an eV or, in the widest, by over 2 eV, so levels may lie further from one edge or both than is given, and one just inside the true gap may be missed. The edges' error also passes into the formation energies of charged states, and of those with a shallow or localised carrier."], "on_the_method": {"known_error": "This sort of defect wasn't checked systematically, but donors' levels deeper than 0.1 eV were 0.4 eV from measured ones on average, and anion vacancies' 0.6 eV; formation energies were 0.5 eV off for Schottky and Frenkel pairs, nearly all in halides, and a like calculation of neutral oxygen vacancies was 0.8 eV off."}}, "run_times": {"this_property": ["Our DFT code, r²SCAN single point, 2 runs (10 atoms): 7 s (3×3×3 k-mesh) and 7 s (5×5×5 k-mesh) on 4 vCPUs (AMD EPYC).", "Our DFT code, r²SCAN single point with band energies, 3 runs (10 atoms): from 7 s (3×3×3 k-mesh, bands at 2 k-points) to 10 s (3×3×3 k-mesh, bands at 20 k-points) on 4 vCPUs (AMD EPYC), summing to 26 s.", "Our DFT code, HSE06 single point (10 atoms, 16 k-points): 16 s on 16 vCPUs (AMD EPYC).", "Our DFT code, r²SCAN DFPT Γ-point phonons, permittivity and Born charges with their ground state (10 atoms, 3×3×3 k-mesh, 4×4×4 k-mesh for the field's response in a reduced basis, 10×10×10 k-mesh for the sum of the electric susceptibility): 4.0 min on 4 vCPUs (AMD EPYC).", "pydefect, finite-size charge corrections, 34 runs: 2 to 4 s each on 4 vCPUs, summing to 95 s.", "Its runs, timed or not, include those on the perfect crystal, and any on an element, but not those behind its hull of competing phases."]}}